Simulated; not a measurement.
{"formula": "Na2MgThS4", "space_group": "P2/m", "property": "electric field gradients and quadrupole couplings", "method": {"name": "r²SCAN", "program": "dft", "known_error": "In our tests on 74 crystals, 83 quadrupole couplings of various elements lay typically 10% from the measured ones, and within 25% four times in five, though small ones can be far off."}, "notes": ["The gradients are for atoms at rest. Vzz is the tensor's principal value of largest size. A coupling is the size of eQVzz/h, for the isotope's tabulated quadrupole moment Q (Stone, IAEA, INDC(NDS)-0833, 2021). A site's number counts its element's sites in the structure's order.", "Spin–orbit coupling is left out, which can move the gradients at and beside Th. In our tests it moved some heavy elements' by next to nothing, and Bi's in Bi₂Se₃ by over half.", "We haven't compared a gradient at Th with measurement, so the known error doesn't cover it.", "The remaining notes are on the crystal's structure and ground state.", "The gap in r²SCAN is typically 20 to 30% too narrow, by our tests."], "caution": "Some of these results are doubtful; see the notes after them.", "values": {"sites": {"Na1": {"Vzz_1e21_V_per_m2": -0.43, "asymmetry": 0.14, "Vzz_axis": "at 17° to its shortest bond (to S)", "isotope": "23Na", "quadrupole_coupling_size_MHz": 1.08, "highest_NQR_line_MHz": 0.543}, "Na2": {"Vzz_1e21_V_per_m2": -0.166, "asymmetry": 0.28, "Vzz_axis": "at 48° to its shortest bond (to S)", "isotope": "23Na", "quadrupole_coupling_size_MHz": 0.417, "highest_NQR_line_MHz": 0.211}, "Mg": {"Vzz_1e21_V_per_m2": -0.33, "asymmetry": 0.51, "isotope": "25Mg", "quadrupole_coupling_size_MHz": 1.59, "highest_NQR_line_MHz": 0.457}, "Th": {"Vzz_1e21_V_per_m2": -14.4, "asymmetry": 0.94, "isotope": "229Th", "quadrupole_coupling_size_MHz": 1083, "highest_NQR_line_MHz": 290}, "S1": {"Vzz_1e21_V_per_m2": -3.57, "asymmetry": 0.51, "isotope": "33S", "quadrupole_coupling_size_MHz": 5.98, "highest_NQR_line_MHz": 3.12}, "S2": {"Vzz_1e21_V_per_m2": 1.59, "asymmetry": 0.46, "isotope": "33S", "quadrupole_coupling_size_MHz": 2.66, "highest_NQR_line_MHz": 1.38}}}, "structure": {"cell": {"a": 6.741, "b": 4.034, "c": 7.019, "beta": 108.99}, "sites": [["Na", "1a", 0, 0, 0], ["Na", "1e", 0.5, 0.5, 0], ["Mg", "1f", 0, 0.5, 0.5], ["Th", "1g", 0.5, 0, 0.5], ["S", "2m", 0.231, 0, 0.721], ["S", "2n", 0.249, 0.5, 0.267]], "relaxed_in": "r²SCAN", "starting_structure": "a calculated one from the Alexandria database"}, "ground_state": {"method": "r²SCAN", "program": "dft", "energy_above_hull_meV_per_atom": 40, "magnetic_order": "none"}, "notes_on_the_results": {"notes": ["Where the asymmetry is near 1, Vzz's sign and axis say little."]}, "run_times": {"this_property": ["r²SCAN single point with electric field gradients (8 atoms, 224 k-points): 20 s on 4 vCPUs (Intel Xeon)."]}}